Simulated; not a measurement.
{"formula": "La3PdAg2In3", "space_group": "P-62m", "property": "electric field gradients and quadrupole couplings", "method": {"name": "r²SCAN", "program": "our DFT code", "known_error": "In our tests on 74 crystals, 83 quadrupole couplings of various elements lay typically 10% from the measured ones, and within 25% four times in five, though small ones can be far off."}, "notes": ["The gradients are for atoms at rest. Vzz is the tensor's principal value of largest size. A coupling is the size of eQVzz/h, for the isotope's tabulated quadrupole moment Q (Stone, IAEA, INDC(NDS)-0833, 2021).", "Spin–orbit coupling is left out, which can move the gradients at and beside In. In our tests it moved some heavy elements' by next to nothing, and Bi's in Bi₂Se₃ by over half.", "The gradient at Pd is what is left of large parts that cancel. In our repeats of gradients over 0.3 × 10²¹ V/m² that passed our other checks, our DFT code's and VASP's sizes differed by over a quarter at 3 of 36 sites of Pd and 12 of 55 of Pt."], "caution": "Some of these results are doubtful; see the notes after them.", "values": {"sites": {"La": {"Vzz_1e21_V_per_m2": 6.08, "asymmetry": 0.04, "isotope": "139La", "quadrupole_coupling_size_MHz": 30.3, "highest_NQR_line_MHz": 6.48}, "Pd": {"Vzz_1e21_V_per_m2": -2.89, "asymmetry": 0.0, "isotope": "105Pd", "quadrupole_coupling_size_MHz": 46.2, "highest_NQR_line_MHz": 13.9}, "Ag": {"Vzz_1e21_V_per_m2": 11.4, "asymmetry": 0.0}, "In": {"Vzz_1e21_V_per_m2": 6.26, "asymmetry": 0.46, "Vzz_axis": "at right angles to c", "isotope": "115In", "quadrupole_coupling_size_MHz": 117, "highest_NQR_line_MHz": 19.1}}}, "structure": {"cell": {"a": 7.732, "c": 4.404}, "sites": [["La", "3f", 0.4072, 0, 0], ["Pd", "1a", 0, 0, 0], ["Ag", "2d", "1/3", "2/3", 0.5], ["In", "3g", 0.7619, 0, 0.5]], "relaxed_in": "r²SCAN", "starting_structure": "a calculated one from the Open Quantum Materials Database"}, "ground_state": {"method": "r²SCAN", "program": "our DFT code", "energy_above_hull_meV_per_atom": 29, "magnetic_order": "none"}, "notes_on_the_results": {"notes": ["By Löwdin's projections, In's p orbital along the axis of Vzz holds 0.73 electrons, and the two across it 0.83 each on average. These counts move charge from anions to cations, so they compare only between sites with like neighbours, and to about 0.03 electron. In our tests an imbalance of under 0.2 electron followed the gradient poorly.", "At La, Pd and Ag, a coarser mesh of k-points may change the gradient by up to a quarter, or by 0.04 × 10²¹ V/m² where it is small."]}, "run_times": {"this_property": ["Our DFT code, r²SCAN single point with electric field gradients (9 atoms, 2,299 k-points): 28 s on 16 vCPUs (AMD EPYC).", "Our DFT code, r²SCAN single point with electric field gradients (9 atoms, 1,215 k-points): 64 s on 4 vCPUs (AMD EPYC).", "Our DFT code, r²SCAN single point (9 atoms, 539 k-points): 50 s on 4 vCPUs (AMD EPYC).", "Together these used 15 vCPU-minutes."]}}